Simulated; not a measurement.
{"formula": "MnPd5Ag2", "space_group": "I4/mmm", "property": "electric field gradients and quadrupole couplings", "method": {"name": "r²SCAN", "program": "our DFT code", "known_error": "In our tests on 74 crystals, none a known magnet or with a U, 83 quadrupole couplings lay typically 10% from the measured ones, but small ones can be far off, and in four salts with nearly degenerate d orbitals Fe's Mössbauer splittings were mostly 1.6 to 3 times too large."}, "notes": ["The gradients are for atoms at rest. Vzz is the tensor's principal value of largest size. A coupling is the size of eQVzz/h, for the isotope's tabulated quadrupole moment Q (Stone, IAEA, INDC(NDS)-0833, 2021). A site's number counts its element's sites in the structure's order.", "The gradients are those of the magnetic state, whose order, uneven filling of the orbitals or slight distortion can give a site a gradient or an asymmetry that the structure's symmetry forbids. Where it makes a site's atoms differ, the largest is given. An NQR line leaves out the hyperfine field of that order, which would split it.", "The remaining notes are on the crystal's structure and ground state.", "r²SCAN can give a metal moments that are too large, or that the real one lacks, and can choose the wrong order."], "caution": "Some of these results are doubtful; see the notes after them.", "structure": {"cell": {"a": 3.954, "c": 15.808}, "sites": [["Mn", "2a", 0, 0, 0], ["Pd", "2b", 0, 0, 0.5], ["Pd", "8g", 0, 0.5, 0.1202], ["Ag", "4e", 0, 0, 0.2502]], "relaxed_in": "r²SCAN", "starting_structure": "a calculated one from the Alexandria database"}, "values": {"sites": {"Mn": {"Vzz_1e21_V_per_m2": -0.21, "asymmetry": 0.0, "Vzz_axis": "along c", "isotope": "55Mn", "quadrupole_coupling_size_MHz": 1.71, "highest_NQR_line_MHz": 0.514}, "Pd1": {"Vzz_1e21_V_per_m2": -2.63, "asymmetry": 0.0, "isotope": "105Pd", "quadrupole_coupling_size_MHz": 42.0, "highest_NQR_line_MHz": 12.6}, "Pd2": {"Vzz_1e21_V_per_m2": 1.76, "asymmetry": 0.69, "isotope": "105Pd", "quadrupole_coupling_size_MHz": 28.1, "highest_NQR_line_MHz": 7.81}, "Ag": {"Vzz_1e21_V_per_m2": -1.29, "asymmetry": 0.0}}}, "ground_state": {"method": "r²SCAN", "program": "our DFT code", "energy_above_hull_meV_per_atom": 8, "magnetic_order": "ferromagnetic", "kind_of_order_is_decided_in_this_method": false}, "notes_on_the_results": {"notes": ["By Löwdin's projections, Mn's d orbitals hold 5.40 electrons, and dxy + dx²−y² − (dxz + dyz)/2 − dz² is 0.00, with z along the axis of Vzz. These counts move charge from anions to cations, so they compare only between sites with like neighbours, and to about 0.03 electron. A positive imbalance makes Vzz more positive, but uneven p orbitals, which aren't counted, often outweigh it.", "The gradient at Pd1 and Pd2 is what is left of large parts that cancel. In our repeats of gradients over 0.3 × 10²¹ V/m² that passed our other checks, our DFT code's and VASP's sizes differed by over a quarter at 3 of 36 sites of Pd and 12 of 55 of Pt.", "At Pd1, Pd2 and Ag, a coarser mesh of k-points may change the gradient by up to a quarter, or by 0.04 × 10²¹ V/m² where it is small.", "The remaining notes are on the crystal's structure and ground state.", "The magnetic order is undecided, since the lowest states are too close to rank with confidence."]}, "run_times": {"this_property": ["Our DFT code, r²SCAN single point with electric field gradients, 2 runs (8 atoms, spin-polarised): 40 s (1,600 k-points) and 86 s (3,087 k-points) on 16 vCPUs (AMD EPYC).", "Our DFT code, r²SCAN single point (8 atoms, 1,600 k-points, spin-polarised): 54 s on 16 vCPUs (AMD EPYC).", "Together these used 48 vCPU-minutes."]}}